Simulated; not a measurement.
{"formula": "Ca2Pd5Al2Sn", "space_group": "P4/mbm", "property": "relaxed structure and formation energy", "method": {"name": "r²SCAN", "program": "dft", "known_error": "On alloys and other crystals with few anions or none in our tests, it missed measured formation enthalpies by 0.05 eV per atom and volumes by 1.5% on average. Its competing phases and elements may have used any of our builds. Put on one zero, their energies agreed within 0.13 meV per atom in nine of ten, but about one magnetic run in fifty ended in another state."}, "notes": ["A learned potential took the relaxation's first steps, and DFT finished it. No distortion of lower symmetry was looked for, except any that an order of spins or orbitals brings, so the crystal may be unstable against one.", "The values with spin–orbit coupling rest on a further run, with no atom moved. All the others leave it out.", "The hull is built from a list of measured and predicted phases of these elements, in the same method. Most of those were relaxed by a learned potential and then loosely by DFT, which in a few left the potential's cell as it was.", "In our tests the cohesive energies of 22 transition metals missed by 0.4 eV per atom on average, and a compound carries its elements' errors in proportion.", "The states at the Fermi level are averaged over about 0.1 eV.", "A label such as Pd1 counts that element's sites, in the structure's order.", "The formation energy is relative to fcc Ca, fcc Pd (ferromagnetic in r²SCAN, unlike the real metal; the moments lower that metal by about 10 meV per Pd atom), fcc Al and grey Sn.", "Our list of phases has no other structure of this formula, so none was compared.", "r²SCAN puts grey tin, the reference for Sn, about 0.1 eV per atom too far below white tin, the metal (against the real difference in Mehl et al., arXiv:2010.07168). So a metal's formation energy can be about 0.1 eV too high for each Sn atom, as our fit to measured intermetallics also finds, with a wide scatter. That changes its energy above the hull only where elemental Sn is a competing phase."], "values": {"formation_energy_eV_per_atom": -0.751, "energy_above_hull_meV_per_atom": 103, "cohesive_energy_eV_per_atom": 4.26, "band_gap_eV": 0.0, "states_at_fermi_level_per_eV_per_atom": 0.43, "unenhanced_sommerfeld_coefficient_mJ_per_K2_per_mol_of_atoms": 1.0, "density_g_per_cm3": 7.13, "volume_Å3_per_atom": 18.29, "magnetic_order": "none", "formation_energy_with_spin_orbit_eV_per_atom": -0.747, "band_gap_with_spin_orbit_eV": 0.0, "states_at_fermi_level_with_spin_orbit_per_eV_per_atom": 0.42, "dimensions_of_bonding": 3, "is_polar": false, "nearest_neighbours_Å": {"Pd–Al": 2.47, "Pd–Sn": 2.85, "Ca–Al": 2.91}, "neighbours": {"Ca": "3 Al (1 at 2.91 and 2 at 3.09 Å), 10 Pd (2 at 3.11, 4 at 3.20 and 4 at 3.21 Å) and 2 Ca at 3.52 Å", "Pd1": "4 Al at 2.47 Å, 4 Pd at 3.01 Å and 4 Ca at 3.11 Å", "Pd2": "2 Al at 2.53 Å (88° apart), 2 Sn at 2.85 Å, 4 Pd (1 at 3.01, 2 at 3.18 and 1 at 3.27 Å) and 4 Ca (2 at 3.20 and 2 at 3.21 Å)", "Al": "6 Pd (2 at 2.47 and 4 at 2.53 Å) and 3 Ca (1 at 2.91 and 2 at 3.09 Å)", "Sn": "8 Pd at 2.85 Å [cube]"}, "shortest_distances_of_other_pairs_Å": {"Al–Al": 3.46, "Sn–Sn": 3.52, "Ca–Sn": 3.75}, "lowest_mixture_of_other_formulas": [{"formula": "Ca2Pd3Sn", "space_group": "R-3m", "share_of_atoms": 0.6, "formation_energy_eV_per_atom": -0.806, "structure_is_by_analogy": true}, {"formula": "PdAl", "space_group": "P2_13", "share_of_atoms": 0.4, "formation_energy_eV_per_atom": -0.926, "structure_is_from": "the Materials Project"}], "energy_above_that_mixture_meV_per_atom": 103}, "structure": {"cell": {"a": 10.191, "c": 3.521}, "sites": [["Ca", "4g", 0.178, 0.678, 0], ["Pd", "2c", 0, 0.5, 0.5], ["Pd", "8j", 0.0617, 0.2115, 0.5], ["Al", "4g", 0.3801, 0.8801, 0], ["Sn", "2a", 0, 0, 0]], "relaxed_in": "r²SCAN", "before_relaxation": {"source": "a calculated one from the Alexandria database", "space_group": "P4/mbm", "cell": {"a": 10.244, "c": 3.561}, "sites": [["Ca", "4g", 0.1777, 0.6777, 0], ["Pd", "2c", 0, 0.5, 0.5], ["Pd", "8j", 0.0608, 0.2118, 0.5], ["Al", "4g", 0.3793, 0.8793, 0], ["Sn", "2a", 0, 0, 0]]}}, "notes_on_the_results": {"notes": ["No lower state came from starting with parallel spins."]}, "run_times": {"relaxation_and_ground_state": ["The learned potential PET-MAD, first guess at the structure, which DFT may not use (20 atoms): 15 s on 4 vCPUs (AMD EPYC).", "r²SCAN single point, 4 runs (20 atoms): from 19 s (90 k-points, light settings) to 39 s (90 k-points, spin-polarised, light settings) on 4 vCPUs (Intel Xeon), summing to 1.7 min.", "r²SCAN single point (20 atoms, 252 k-points): 18 s on 16 vCPUs (Intel Xeon).", "r²SCAN relaxation, 2 runs (20 atoms): 27 s (108 k-points, 6 steps) and 31 s (252 k-points, 4 steps) on 16 vCPUs (Intel Xeon).", "r²SCAN single point with band energies (20 atoms, 126 k-points, bands at 90 k-points): 30 s on 16 vCPUs (Intel Xeon).", "r²SCAN single point with density of states (20 atoms, 72 k-points, 576-point k-mesh for the density of states): 37 s on 16 vCPUs (Intel Xeon).", "r²SCAN+SOC single point with density of states (20 atoms, 72 k-points, 576-point k-mesh for the density of states): 1.7 min on 16 vCPUs (Intel Xeon).", "Together these used 74 vCPU-minutes."]}}